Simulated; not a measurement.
{"formula": "SnSiP3", "space_group": "Pnma", "property": "orbital make-up of the electronic states", "method": {"name": "r²SCAN, with Löwdin's projections of the states", "program": "our DFT code", "known_error": "In our tests on 61 crystals, our DFT code and VASP agreed within 0.05 eV on a centre and 1 point on a share nine times in ten, but another choice of orbitals often changes a share by 10 to 60% of itself, and typically moves a centre by 0.1 eV, or by 0.3 for an early metal's d and 0.7 for a metal's p."}, "notes": ["Our DFT code projects the states on free atoms' orbitals, made orthogonal by Löwdin's method, and our own script averages over energy, so counts and shares are approximate.", "A shell's centre is the mean energy of the middle 80% of its filled states, over all its element's atoms, and its marks are the means around their 10% and 90% points. Its count includes its share of the bonds, so a formally empty shell has one too.", "Energies are from the Fermi level, and states are counted down to −17 eV. A shell may have gaps between its marks, so its centre is a mean and needn't be a level. Weight in a distant band can pull a mark far out, and the centre too.", "Densities of states are of both spins, and are converged to about 5%, except beside narrow peaks and in dips. Those at the Fermi level are averaged over about 0.1 eV, so beside a steep edge they take in its tail.", "The rest of the states lies in shells that aren't named, such as most elements' outer s, or in no orbital, as between the atoms.", "These states are calculated without spin–orbit coupling, which would split Sn 5p."], "structure": {"cell": {"a": 6.314, "b": 10.292, "c": 6.547}, "sites": [["Sn", "4a", 0, 0, 0], ["Si", "4c", 0.0198, 0.25, 0.416], ["P", "4c", 0.3832, 0.25, 0.4029], ["P", "8d", 0.0881, 0.5707, 0.4115]], "relaxed_in": "r²SCAN", "starting_structure": "a calculated one from the Alexandria database"}, "values": {"filled_shells": {"Sn 5s": {"electrons_per_atom": 1.6, "centre_eV": -6.92, "lower_mark_eV": -11.3, "upper_mark_eV": -0.8}, "Sn 5p": {"electrons_per_atom": 2.1, "centre_eV": null, "lower_mark_eV": null, "upper_mark_eV": -2.1}, "Si 3p": {"electrons_per_atom": 2.4, "centre_eV": null, "lower_mark_eV": null, "upper_mark_eV": -2.7}, "P 3p": {"electrons_per_atom": 3.6, "centre_eV": -4.26, "lower_mark_eV": -8.7, "upper_mark_eV": -1.5}}, "states_at_the_fermi_level_per_eV_per_atom": 0.25, "mean_states_per_eV_per_atom_in_ranges_from_the_fermi_level": {"−1.5 to 0 eV": 0.19, "−0.3 to 0 eV": 0.24, "0 to 0.3 eV": 0.21, "0 to 1.5 eV": 0.29}, "shares_at_the_fermi_level_percent": {"P 3p": 47, "Sn 5s": 21, "Si 3p": 8, "Sn 5p": 8, "the rest": 17}, "states_at_the_fermi_level_per_eV_per_atom_of_its_element": {"Sn 5s": 0.26, "Sn 5p": 0.094, "Si 3p": 0.098, "P 3p": 0.2}}, "ground_state": {"method": "r²SCAN", "program": "our DFT code", "energy_above_hull_meV_per_atom": 32, "magnetic_order": "none"}, "notes_on_the_results": {"notes": ["Part of Sn 5p lies far down, among the s bands, which pull its lower mark down to −11.9 eV, and can pull its centre too, which comes out at −4.99 eV, so neither is given as a value.", "Part of Si 3p lies far down, among the s bands, which pull its lower mark down to −12.4 eV, and can pull its centre too, which comes out at −6.26 eV, so neither is given as a value.", "Within 1.5 eV of the Fermi level the density of states, per eV and atom and averaged over about 0.1 eV, is highest (0.65) at the upper end of that range. Within 1.5 eV of the Fermi level it is lowest (0.10) at −1.05 eV."]}, "run_times": {"this_property": ["Our DFT code, r²SCAN single point with density of states (20 atoms, 144 k-points, 770-point k-mesh for the density of states): 41 s on 16 vCPUs (AMD EPYC)."]}}